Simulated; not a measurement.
{"series": "A molecule breaks one of a surface atom's bonds (the proton's relay: none; the surface: Ge(111), with one H on each top Ge atom; the site: 1; the bond: to *Ge (a back bond); the atom's end groups: F₃; the atom's bonds to the solid: 1; the added atom: Ge)", "what_changes": "the etchant", "about": "These values are gathered from the members' own records, and the series may have further members that aren't given here. A pair of members is compared in the methods that have both. The methods disagree on it if two put it in opposite orders, each by more than any stated margin, and it's otherwise too close to tell if one is within that margin. Signs are counted likewise. A percentage is null where the mean size is within the margin. Agreement between methods doesn't show that they're right.", "quantities": [{"quantity": "the barrier from the lowest earlier minimum on the surface to the saddle, in eV", "methods_and_checks": [{"for": ["F₂"], "about": "Plane-wave PAW DFT on slabs in VASP 6.6.1, with no zero-point terms. A learned potential proposed the structures, r²SCAN+rVV10 converged them, and any other method is a single point on those. Where 17 saddles from the same search were set against experiments, mostly for small molecules on silicon and metals, r²SCAN+rVV10's energy from the gas was off by 0.38 eV on average (70% of their mean size), and too low in 16. Against seven measured activation energies of eliminations from silanes, halodisilanes and germanes in the gas, r²SCAN+rVV10 with zero-point terms was off by 0.18 eV on average (8%), and missed our mark on the changes between like reactions (0.28 eV off, or about 100% of their mean size). On those molecules ωB97M-V (7%) and CCSD(T) (5%) met our marks. The highest step of one atom's removal didn't predict the measured activation energies of eight whole etches of Si and SiO₂, and missed our mark. Three of those, all by halogens or their atoms, had a stage for which no path to a stable product was found, and the other five were off by 0.8 eV on average (about 80%). These checks, and any counts of repeated searches, are from calculations in our DFT code, another code. The quickest 26 of 28 steps that were searched afresh in both codes had the same sort of outcome, though in one a search found only a part of the path. Their r²SCAN+rVV10 barriers and other energies differed by a mean 0.018 eV (under 2%), and by at most 0.05 eV but for two reaction energies (0.13 and 0.28 eV), whose searches probably found different products. The other 2 weren't compared. RPBE has no dispersion term, so can put a state that dispersion binds, as it does a large adsorbed molecule, far too high. The methods' agreement is therefore also counted without it."}, {"for": ["HCl", "HF", "H₂O"], "about": "Plane-wave PAW DFT on slabs in VASP 6.6.1, with no zero-point terms. A learned potential proposed the structures, r²SCAN+rVV10 converged them, and any other method is a single point on those. Where 17 saddles from the same search were set against experiments, mostly for small molecules on silicon and metals, r²SCAN+rVV10's energy from the gas was off by 0.38 eV on average (70% of their mean size), and too low in 16. Against seven measured activation energies of eliminations from silanes, halodisilanes and germanes in the gas, r²SCAN+rVV10 with zero-point terms was off by 0.18 eV on average (8%), and missed our mark on the changes between like reactions (0.28 eV off, or about 100% of their mean size). On those molecules ωB97M-V (7%) and CCSD(T) (5%) met our marks. The highest step of one atom's removal didn't predict the measured activation energies of eight whole etches of Si and SiO₂, and missed our mark. Three of those, all by halogens or their atoms, had a stage for which no path to a stable product was found, and the other five were off by 0.8 eV on average (about 80%). These checks, and any counts of repeated searches, are from calculations in our DFT code, another code. The quickest 26 of 28 steps that were searched afresh in both codes had the same sort of outcome, though in one a search found only a part of the path. Their r²SCAN+rVV10 barriers and other energies differed by a mean 0.018 eV (under 2%), and by at most 0.05 eV but for two reaction energies (0.13 and 0.28 eV), whose searches probably found different products. The other 2 weren't compared. RPBE has no dispersion term, so can put a state that dispersion binds, as it does a large adsorbed molecule, far too high. The methods' agreement is therefore also counted without it. A value “on a cluster” is a hybrid's on the slab, corrected to the named method on a cluster that is cut from it, and so isn't independent of that hybrid's."}], "members": [{"member": "F₂", "note": "No path was found. A search for the etchant's first reaction there has a record of its own."}, {"member": "HCl", "note": "Its own record lists a doubt.", "r²SCAN+rVV10": 1.82, "HSE06-D3(BJ)": 2.03, "rev-vdW-DF2": 1.82, "RPBE": 2.1, "ωB97M-V on a cluster": 2.24}, {"member": "HF", "r²SCAN+rVV10": 1.99, "HSE06-D3(BJ)": 2.23, "rev-vdW-DF2": 1.99, "RPBE": 2.12, "ωB97M-V on a cluster": 2.31}, {"member": "H₂O", "r²SCAN+rVV10": 2.18, "HSE06-D3(BJ)": 2.32, "rev-vdW-DF2": 2.11, "RPBE": 2.11, "ωB97M-V on a cluster": 2.51}], "agreement": {"margin": 0.03, "all methods but RPBE and ωB97M-V on a cluster": {"on_each_member's_sign": {"agree": 3, "disagree": 0}, "on_each_pair's_order": {"agree": 3, "disagree": 0}}, "all methods": {"on_each_member's_sign": {"agree": 3, "disagree": 0}, "on_each_pair's_order": {"agree": 0, "disagree": 0, "too_close_to_tell": 3}}, "HSE06-D3(BJ) against r²SCAN+rVV10": {"on_each_member's_sign": {"agree": 3, "disagree": 0}, "on_each_pair's_order": {"agree": 3, "disagree": 0}, "mean_difference": 0.197, "mean_absolute_difference_as_percent_of_the_mean_size": 9.8, "mean_absolute_difference_in_changes_between_members_as_percent_of_their_mean_size": 27.8}, "rev-vdW-DF2 against r²SCAN+rVV10": {"on_each_member's_sign": {"agree": 3, "disagree": 0}, "on_each_pair's_order": {"agree": 3, "disagree": 0}, "mean_difference": -0.0233, "mean_absolute_difference_as_percent_of_the_mean_size": 1.2, "mean_absolute_difference_in_changes_between_members_as_percent_of_their_mean_size": 19.4}, "RPBE against r²SCAN+rVV10": {"on_each_member's_sign": {"agree": 3, "disagree": 0}, "on_each_pair's_order": {"agree": 0, "disagree": 0, "too_close_to_tell": 3}, "mean_difference": 0.113, "mean_absolute_difference_as_percent_of_the_mean_size": 8.0, "mean_absolute_difference_in_changes_between_members_as_percent_of_their_mean_size": 97.2}, "ωB97M-V on a cluster against r²SCAN+rVV10": {"on_each_member's_sign": {"agree": 3, "disagree": 0}, "on_each_pair's_order": {"agree": 3, "disagree": 0}, "mean_difference": 0.357, "mean_absolute_difference_as_percent_of_the_mean_size": 17.9, "mean_absolute_difference_in_changes_between_members_as_percent_of_their_mean_size": 27.8}}}, {"quantity": "the largest rise on the whole way from the reactants to the products, any desorption included, in eV", "methods_and_checks": [{"for": ["F₂"], "about": "Plane-wave PAW DFT on slabs in VASP 6.6.1, with no zero-point terms. A learned potential proposed the structures, r²SCAN+rVV10 converged them, and any other method is a single point on those. Where 17 saddles from the same search were set against experiments, mostly for small molecules on silicon and metals, r²SCAN+rVV10's energy from the gas was off by 0.38 eV on average (70% of their mean size), and too low in 16. Against seven measured activation energies of eliminations from silanes, halodisilanes and germanes in the gas, r²SCAN+rVV10 with zero-point terms was off by 0.18 eV on average (8%), and missed our mark on the changes between like reactions (0.28 eV off, or about 100% of their mean size). On those molecules ωB97M-V (7%) and CCSD(T) (5%) met our marks. The highest step of one atom's removal didn't predict the measured activation energies of eight whole etches of Si and SiO₂, and missed our mark. Three of those, all by halogens or their atoms, had a stage for which no path to a stable product was found, and the other five were off by 0.8 eV on average (about 80%). These checks, and any counts of repeated searches, are from calculations in our DFT code, another code. The quickest 26 of 28 steps that were searched afresh in both codes had the same sort of outcome, though in one a search found only a part of the path. Their r²SCAN+rVV10 barriers and other energies differed by a mean 0.018 eV (under 2%), and by at most 0.05 eV but for two reaction energies (0.13 and 0.28 eV), whose searches probably found different products. The other 2 weren't compared. RPBE has no dispersion term, so can put a state that dispersion binds, as it does a large adsorbed molecule, far too high. The methods' agreement is therefore also counted without it."}, {"for": ["HCl", "HF", "H₂O"], "about": "Plane-wave PAW DFT on slabs in VASP 6.6.1, with no zero-point terms. A learned potential proposed the structures, r²SCAN+rVV10 converged them, and any other method is a single point on those. Where 17 saddles from the same search were set against experiments, mostly for small molecules on silicon and metals, r²SCAN+rVV10's energy from the gas was off by 0.38 eV on average (70% of their mean size), and too low in 16. Against seven measured activation energies of eliminations from silanes, halodisilanes and germanes in the gas, r²SCAN+rVV10 with zero-point terms was off by 0.18 eV on average (8%), and missed our mark on the changes between like reactions (0.28 eV off, or about 100% of their mean size). On those molecules ωB97M-V (7%) and CCSD(T) (5%) met our marks. The highest step of one atom's removal didn't predict the measured activation energies of eight whole etches of Si and SiO₂, and missed our mark. Three of those, all by halogens or their atoms, had a stage for which no path to a stable product was found, and the other five were off by 0.8 eV on average (about 80%). These checks, and any counts of repeated searches, are from calculations in our DFT code, another code. The quickest 26 of 28 steps that were searched afresh in both codes had the same sort of outcome, though in one a search found only a part of the path. Their r²SCAN+rVV10 barriers and other energies differed by a mean 0.018 eV (under 2%), and by at most 0.05 eV but for two reaction energies (0.13 and 0.28 eV), whose searches probably found different products. The other 2 weren't compared. RPBE has no dispersion term, so can put a state that dispersion binds, as it does a large adsorbed molecule, far too high. The methods' agreement is therefore also counted without it. A value “on a cluster” is a hybrid's on the slab, corrected to the named method on a cluster that is cut from it, and so isn't independent of that hybrid's."}], "members": [{"member": "F₂", "note": "No path was found. A search for the etchant's first reaction there has a record of its own."}, {"member": "HCl", "note": "Its own record lists a doubt.", "r²SCAN+rVV10": 1.82, "HSE06-D3(BJ)": 2.03, "rev-vdW-DF2": 1.82, "RPBE": 2.1, "ωB97M-V on a cluster": 2.24}, {"member": "HF", "r²SCAN+rVV10": 1.99, "HSE06-D3(BJ)": 2.23, "rev-vdW-DF2": 1.99, "RPBE": 2.12, "ωB97M-V on a cluster": 2.31}, {"member": "H₂O", "r²SCAN+rVV10": 2.18, "HSE06-D3(BJ)": 2.32, "rev-vdW-DF2": 2.11, "RPBE": 2.22, "ωB97M-V on a cluster": 2.51}], "agreement": {"margin": 0.03, "all methods but RPBE and ωB97M-V on a cluster": {"on_each_member's_sign": {"agree": 3, "disagree": 0}, "on_each_pair's_order": {"agree": 3, "disagree": 0}}, "all methods": {"on_each_member's_sign": {"agree": 3, "disagree": 0}, "on_each_pair's_order": {"agree": 2, "disagree": 0, "too_close_to_tell": 1}}, "HSE06-D3(BJ) against r²SCAN+rVV10": {"on_each_member's_sign": {"agree": 3, "disagree": 0}, "on_each_pair's_order": {"agree": 3, "disagree": 0}, "mean_difference": 0.197, "mean_absolute_difference_as_percent_of_the_mean_size": 9.8, "mean_absolute_difference_in_changes_between_members_as_percent_of_their_mean_size": 27.8}, "rev-vdW-DF2 against r²SCAN+rVV10": {"on_each_member's_sign": {"agree": 3, "disagree": 0}, "on_each_pair's_order": {"agree": 3, "disagree": 0}, "mean_difference": -0.0233, "mean_absolute_difference_as_percent_of_the_mean_size": 1.2, "mean_absolute_difference_in_changes_between_members_as_percent_of_their_mean_size": 19.4}, "RPBE against r²SCAN+rVV10": {"on_each_member's_sign": {"agree": 3, "disagree": 0}, "on_each_pair's_order": {"agree": 2, "disagree": 0, "too_close_to_tell": 1}, "mean_difference": 0.15, "mean_absolute_difference_as_percent_of_the_mean_size": 7.5, "mean_absolute_difference_in_changes_between_members_as_percent_of_their_mean_size": 66.7}, "ωB97M-V on a cluster against r²SCAN+rVV10": {"on_each_member's_sign": {"agree": 3, "disagree": 0}, "on_each_pair's_order": {"agree": 3, "disagree": 0}, "mean_difference": 0.357, "mean_absolute_difference_as_percent_of_the_mean_size": 17.9, "mean_absolute_difference_in_changes_between_members_as_percent_of_their_mean_size": 27.8}}}, {"quantity": "the saddle's energy from the gas, in eV", "methods_and_checks": [{"for": ["F₂"], "about": "Plane-wave PAW DFT on slabs in VASP 6.6.1, with no zero-point terms. A learned potential proposed the structures, r²SCAN+rVV10 converged them, and any other method is a single point on those. Where 17 saddles from the same search were set against experiments, mostly for small molecules on silicon and metals, r²SCAN+rVV10's energy from the gas was off by 0.38 eV on average (70% of their mean size), and too low in 16. Against seven measured activation energies of eliminations from silanes, halodisilanes and germanes in the gas, r²SCAN+rVV10 with zero-point terms was off by 0.18 eV on average (8%), and missed our mark on the changes between like reactions (0.28 eV off, or about 100% of their mean size). On those molecules ωB97M-V (7%) and CCSD(T) (5%) met our marks. The highest step of one atom's removal didn't predict the measured activation energies of eight whole etches of Si and SiO₂, and missed our mark. Three of those, all by halogens or their atoms, had a stage for which no path to a stable product was found, and the other five were off by 0.8 eV on average (about 80%). These checks, and any counts of repeated searches, are from calculations in our DFT code, another code. The quickest 26 of 28 steps that were searched afresh in both codes had the same sort of outcome, though in one a search found only a part of the path. Their r²SCAN+rVV10 barriers and other energies differed by a mean 0.018 eV (under 2%), and by at most 0.05 eV but for two reaction energies (0.13 and 0.28 eV), whose searches probably found different products. The other 2 weren't compared. RPBE has no dispersion term, so can put a state that dispersion binds, as it does a large adsorbed molecule, far too high. The methods' agreement is therefore also counted without it."}, {"for": ["HCl", "HF", "H₂O"], "about": "Plane-wave PAW DFT on slabs in VASP 6.6.1, with no zero-point terms. A learned potential proposed the structures, r²SCAN+rVV10 converged them, and any other method is a single point on those. Where 17 saddles from the same search were set against experiments, mostly for small molecules on silicon and metals, r²SCAN+rVV10's energy from the gas was off by 0.38 eV on average (70% of their mean size), and too low in 16. Against seven measured activation energies of eliminations from silanes, halodisilanes and germanes in the gas, r²SCAN+rVV10 with zero-point terms was off by 0.18 eV on average (8%), and missed our mark on the changes between like reactions (0.28 eV off, or about 100% of their mean size). On those molecules ωB97M-V (7%) and CCSD(T) (5%) met our marks. The highest step of one atom's removal didn't predict the measured activation energies of eight whole etches of Si and SiO₂, and missed our mark. Three of those, all by halogens or their atoms, had a stage for which no path to a stable product was found, and the other five were off by 0.8 eV on average (about 80%). These checks, and any counts of repeated searches, are from calculations in our DFT code, another code. The quickest 26 of 28 steps that were searched afresh in both codes had the same sort of outcome, though in one a search found only a part of the path. Their r²SCAN+rVV10 barriers and other energies differed by a mean 0.018 eV (under 2%), and by at most 0.05 eV but for two reaction energies (0.13 and 0.28 eV), whose searches probably found different products. The other 2 weren't compared. RPBE has no dispersion term, so can put a state that dispersion binds, as it does a large adsorbed molecule, far too high. The methods' agreement is therefore also counted without it. A value “on a cluster” is a hybrid's on the slab, corrected to the named method on a cluster that is cut from it, and so isn't independent of that hybrid's."}], "members": [{"member": "F₂", "note": "No path was found. A search for the etchant's first reaction there has a record of its own."}, {"member": "HCl", "note": "Its own record lists a doubt.", "r²SCAN+rVV10": 1.54, "HSE06-D3(BJ)": 1.74, "rev-vdW-DF2": 1.55, "RPBE": 2.1, "ωB97M-V on a cluster": 1.97}, {"member": "HF", "r²SCAN+rVV10": 1.6, "HSE06-D3(BJ)": 1.9, "rev-vdW-DF2": 1.65, "RPBE": 2.04, "ωB97M-V on a cluster": 1.99}, {"member": "H₂O", "r²SCAN+rVV10": 1.79, "HSE06-D3(BJ)": 2.05, "rev-vdW-DF2": 1.8, "RPBE": 2.22, "ωB97M-V on a cluster": 2.18}], "agreement": {"margin": 0.03, "all methods but RPBE and ωB97M-V on a cluster": {"on_each_member's_sign": {"agree": 3, "disagree": 0}, "on_each_pair's_order": {"agree": 3, "disagree": 0}}, "all methods": {"on_each_member's_sign": {"agree": 3, "disagree": 0}, "on_each_pair's_order": {"agree": 2, "disagree": 1}}, "HSE06-D3(BJ) against r²SCAN+rVV10": {"on_each_member's_sign": {"agree": 3, "disagree": 0}, "on_each_pair's_order": {"agree": 3, "disagree": 0}, "mean_difference": 0.253, "mean_absolute_difference_as_percent_of_the_mean_size": 15.4, "mean_absolute_difference_in_changes_between_members_as_percent_of_their_mean_size": 40.0}, "rev-vdW-DF2 against r²SCAN+rVV10": {"on_each_member's_sign": {"agree": 3, "disagree": 0}, "on_each_pair's_order": {"agree": 3, "disagree": 0}, "mean_difference": 0.0233, "mean_absolute_difference_as_percent_of_the_mean_size": 1.4, "mean_absolute_difference_in_changes_between_members_as_percent_of_their_mean_size": 16.0}, "RPBE against r²SCAN+rVV10": {"on_each_member's_sign": {"agree": 3, "disagree": 0}, "on_each_pair's_order": {"agree": 2, "disagree": 1}, "mean_difference": 0.477, "mean_absolute_difference_as_percent_of_the_mean_size": 29.0, "mean_absolute_difference_in_changes_between_members_as_percent_of_their_mean_size": 52.0}, "ωB97M-V on a cluster against r²SCAN+rVV10": {"on_each_member's_sign": {"agree": 3, "disagree": 0}, "on_each_pair's_order": {"agree": 2, "disagree": 0, "too_close_to_tell": 1}, "mean_difference": 0.403, "mean_absolute_difference_as_percent_of_the_mean_size": 24.5, "mean_absolute_difference_in_changes_between_members_as_percent_of_their_mean_size": 16.0}}}, {"quantity": "the reaction energy, in eV", "methods_and_checks": [{"for": ["F₂"], "about": "Plane-wave PAW DFT on slabs in VASP 6.6.1, with no zero-point terms. A learned potential proposed the structures, r²SCAN+rVV10 converged them, and any other method is a single point on those. Where 17 saddles from the same search were set against experiments, mostly for small molecules on silicon and metals, r²SCAN+rVV10's energy from the gas was off by 0.38 eV on average (70% of their mean size), and too low in 16. Against seven measured activation energies of eliminations from silanes, halodisilanes and germanes in the gas, r²SCAN+rVV10 with zero-point terms was off by 0.18 eV on average (8%), and missed our mark on the changes between like reactions (0.28 eV off, or about 100% of their mean size). On those molecules ωB97M-V (7%) and CCSD(T) (5%) met our marks. The highest step of one atom's removal didn't predict the measured activation energies of eight whole etches of Si and SiO₂, and missed our mark. Three of those, all by halogens or their atoms, had a stage for which no path to a stable product was found, and the other five were off by 0.8 eV on average (about 80%). These checks, and any counts of repeated searches, are from calculations in our DFT code, another code. The quickest 26 of 28 steps that were searched afresh in both codes had the same sort of outcome, though in one a search found only a part of the path. Their r²SCAN+rVV10 barriers and other energies differed by a mean 0.018 eV (under 2%), and by at most 0.05 eV but for two reaction energies (0.13 and 0.28 eV), whose searches probably found different products. The other 2 weren't compared. RPBE has no dispersion term, so can put a state that dispersion binds, as it does a large adsorbed molecule, far too high. The methods' agreement is therefore also counted without it."}, {"for": ["HCl", "HF", "H₂O"], "about": "Plane-wave PAW DFT on slabs in VASP 6.6.1, with no zero-point terms. A learned potential proposed the structures, r²SCAN+rVV10 converged them, and any other method is a single point on those. Where 17 saddles from the same search were set against experiments, mostly for small molecules on silicon and metals, r²SCAN+rVV10's energy from the gas was off by 0.38 eV on average (70% of their mean size), and too low in 16. Against seven measured activation energies of eliminations from silanes, halodisilanes and germanes in the gas, r²SCAN+rVV10 with zero-point terms was off by 0.18 eV on average (8%), and missed our mark on the changes between like reactions (0.28 eV off, or about 100% of their mean size). On those molecules ωB97M-V (7%) and CCSD(T) (5%) met our marks. The highest step of one atom's removal didn't predict the measured activation energies of eight whole etches of Si and SiO₂, and missed our mark. Three of those, all by halogens or their atoms, had a stage for which no path to a stable product was found, and the other five were off by 0.8 eV on average (about 80%). These checks, and any counts of repeated searches, are from calculations in our DFT code, another code. The quickest 26 of 28 steps that were searched afresh in both codes had the same sort of outcome, though in one a search found only a part of the path. Their r²SCAN+rVV10 barriers and other energies differed by a mean 0.018 eV (under 2%), and by at most 0.05 eV but for two reaction energies (0.13 and 0.28 eV), whose searches probably found different products. The other 2 weren't compared. RPBE has no dispersion term, so can put a state that dispersion binds, as it does a large adsorbed molecule, far too high. The methods' agreement is therefore also counted without it. A value “on a cluster” is a hybrid's on the slab, corrected to the named method on a cluster that is cut from it, and so isn't independent of that hybrid's."}], "members": [{"member": "F₂", "note": "Its own record lists a doubt. A search for the etchant's first reaction there has a record of its own.", "r²SCAN+rVV10": -5.53, "HSE06-D3(BJ)": -5.37, "rev-vdW-DF2": -5.19, "RPBE": -5.38}, {"member": "HCl", "note": "Its own record lists a doubt.", "r²SCAN+rVV10": 0.36, "HSE06-D3(BJ)": 0.48, "rev-vdW-DF2": 0.47, "RPBE": 0.18, "ωB97M-V on a cluster": 0.41}, {"member": "HF", "r²SCAN+rVV10": 0.52, "HSE06-D3(BJ)": 0.68, "rev-vdW-DF2": 0.65, "RPBE": 0.34, "ωB97M-V on a cluster": 0.56}, {"member": "H₂O", "r²SCAN+rVV10": 0.66, "HSE06-D3(BJ)": 0.8, "rev-vdW-DF2": 0.76, "RPBE": 0.49, "ωB97M-V on a cluster": 0.7}], "agreement": {"margin": 0.03, "all methods but RPBE and ωB97M-V on a cluster": {"on_each_member's_sign": {"agree": 4, "disagree": 0}, "on_each_pair's_order": {"agree": 6, "disagree": 0}}, "all methods": {"on_each_member's_sign": {"agree": 4, "disagree": 0}, "on_each_pair's_order": {"agree": 6, "disagree": 0}}, "HSE06-D3(BJ) against r²SCAN+rVV10": {"on_each_member's_sign": {"agree": 4, "disagree": 0}, "on_each_pair's_order": {"agree": 6, "disagree": 0}, "mean_difference": 0.145, "mean_absolute_difference_as_percent_of_the_mean_size": 8.2, "mean_absolute_difference_in_changes_between_members_as_percent_of_their_mean_size": 0.7}, "rev-vdW-DF2 against r²SCAN+rVV10": {"on_each_member's_sign": {"agree": 4, "disagree": 0}, "on_each_pair's_order": {"agree": 6, "disagree": 0}, "mean_difference": 0.17, "mean_absolute_difference_as_percent_of_the_mean_size": 9.6, "mean_absolute_difference_in_changes_between_members_as_percent_of_their_mean_size": 4.0}, "RPBE against r²SCAN+rVV10": {"on_each_member's_sign": {"agree": 4, "disagree": 0}, "on_each_pair's_order": {"agree": 6, "disagree": 0}, "mean_difference": -0.095, "mean_absolute_difference_as_percent_of_the_mean_size": 9.6, "mean_absolute_difference_in_changes_between_members_as_percent_of_their_mean_size": 5.3}, "ωB97M-V on a cluster against r²SCAN+rVV10": {"on_each_member's_sign": {"agree": 3, "disagree": 0}, "on_each_pair's_order": {"agree": 3, "disagree": 0}, "mean_difference": 0.0433, "mean_absolute_difference_as_percent_of_the_mean_size": 8.4, "mean_absolute_difference_in_changes_between_members_as_percent_of_their_mean_size": 3.3}}}, {"quantity": "the adsorption energy, in eV", "methods_and_checks": ["Plane-wave PAW DFT on slabs in VASP 6.6.1, with no zero-point terms. A learned potential proposed the structures, r²SCAN+rVV10 converged them, and any other method is a single point on those. Where 17 saddles from the same search were set against experiments, mostly for small molecules on silicon and metals, r²SCAN+rVV10's energy from the gas was off by 0.38 eV on average (70% of their mean size), and too low in 16. Against seven measured activation energies of eliminations from silanes, halodisilanes and germanes in the gas, r²SCAN+rVV10 with zero-point terms was off by 0.18 eV on average (8%), and missed our mark on the changes between like reactions (0.28 eV off, or about 100% of their mean size). On those molecules ωB97M-V (7%) and CCSD(T) (5%) met our marks. The highest step of one atom's removal didn't predict the measured activation energies of eight whole etches of Si and SiO₂, and missed our mark. Three of those, all by halogens or their atoms, had a stage for which no path to a stable product was found, and the other five were off by 0.8 eV on average (about 80%). These checks, and any counts of repeated searches, are from calculations in our DFT code, another code. The quickest 26 of 28 steps that were searched afresh in both codes had the same sort of outcome, though in one a search found only a part of the path. Their r²SCAN+rVV10 barriers and other energies differed by a mean 0.018 eV (under 2%), and by at most 0.05 eV but for two reaction energies (0.13 and 0.28 eV), whose searches probably found different products. The other 2 weren't compared. RPBE has no dispersion term, so can put a state that dispersion binds, as it does a large adsorbed molecule, far too high. The methods' agreement is therefore also counted without it. A value “on a cluster” is a hybrid's on the slab, corrected to the named method on a cluster that is cut from it, and so isn't independent of that hybrid's."], "members": [{"member": "HCl", "note": "Its own record lists a doubt.", "r²SCAN+rVV10": -0.28, "HSE06-D3(BJ)": -0.3, "rev-vdW-DF2": -0.27, "RPBE": -0.01, "ωB97M-V on a cluster": -0.27}, {"member": "HF", "r²SCAN+rVV10": -0.4, "HSE06-D3(BJ)": -0.32, "rev-vdW-DF2": -0.34, "RPBE": -0.08, "ωB97M-V on a cluster": -0.32}, {"member": "H₂O", "r²SCAN+rVV10": -0.39, "HSE06-D3(BJ)": -0.27, "rev-vdW-DF2": -0.3, "RPBE": 0.12, "ωB97M-V on a cluster": -0.32}], "agreement": {"margin": 0.03, "all methods but RPBE and ωB97M-V on a cluster": {"on_each_member's_sign": {"agree": 3, "disagree": 0}, "on_each_pair's_order": {"agree": 0, "disagree": 0, "too_close_to_tell": 3}}, "all methods": {"on_each_member's_sign": {"agree": 1, "disagree": 1, "too_close_to_tell": 1}, "on_each_pair's_order": {"agree": 0, "disagree": 1, "too_close_to_tell": 2}}, "HSE06-D3(BJ) against r²SCAN+rVV10": {"on_each_member's_sign": {"agree": 3, "disagree": 0}, "on_each_pair's_order": {"agree": 0, "disagree": 0, "too_close_to_tell": 3}, "mean_difference": 0.06, "mean_absolute_difference_as_percent_of_the_mean_size": 20.6, "mean_absolute_difference_in_changes_between_members_as_percent_of_their_mean_size": 116.7}, "rev-vdW-DF2 against r²SCAN+rVV10": {"on_each_member's_sign": {"agree": 3, "disagree": 0}, "on_each_pair's_order": {"agree": 1, "disagree": 0, "too_close_to_tell": 2}, "mean_difference": 0.0533, "mean_absolute_difference_as_percent_of_the_mean_size": 15.0, "mean_absolute_difference_in_changes_between_members_as_percent_of_their_mean_size": 66.7}, "RPBE against r²SCAN+rVV10": {"on_each_member's_sign": {"agree": 1, "disagree": 1, "too_close_to_tell": 1}, "on_each_pair's_order": {"agree": 1, "disagree": 1, "too_close_to_tell": 1}, "mean_difference": 0.367, "mean_absolute_difference_as_percent_of_the_mean_size": 102.8, "mean_absolute_difference_in_changes_between_members_as_percent_of_their_mean_size": 200.0}, "ωB97M-V on a cluster against r²SCAN+rVV10": {"on_each_member's_sign": {"agree": 3, "disagree": 0}, "on_each_pair's_order": {"agree": 2, "disagree": 0, "too_close_to_tell": 1}, "mean_difference": 0.0533, "mean_absolute_difference_as_percent_of_the_mean_size": 15.0, "mean_absolute_difference_in_changes_between_members_as_percent_of_their_mean_size": 58.3}}}]}